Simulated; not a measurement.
{"formula": "Ag2AuF6", "space_group": "C2/c", "property": "band gap", "method": {"name": "HSE06, without phonons or spin–orbit coupling", "program": "dft", "known_error": "In our tests HSE06 left no gap in two magnets that are measured to have one of about 1 eV or more."}, "notes": ["The calculation keeps the crystal's symmetry, so it could miss a gap that needs orbitals or charges to order, or atoms to pair.", "The remaining notes are on the crystal's structure and ground state.", "Without a U, r²SCAN can turn an insulating oxide or halide with moments into a metal.", "r²SCAN can give a metal moments that are too large, or that the real one lacks, and can choose the wrong order."], "caution": "The crystal's structure or ground state is in some doubt; see the notes after the results.", "values": {"band_gap_eV": 0.0, "sizes_of_the_largest_moments_within_atomic_spheres_μB": {"Ag": 0.32, "F": 0.13}}, "structure": {"cell": {"a": 9.197, "b": 14.345, "c": 4.325, "beta": 85.42}, "sites": [["Ag", "8f", 0.1447, 0.0963, 0.4823], ["Au", "4e", 0, 0.3527, 0.25], ["F", "8f", 0.1131, 0.2601, 0.4467], ["F", "8f", 0.1186, 0.4425, 0.4507], ["F", "8f", 0.1167, 0.0854, 0.9877]], "relaxed_in": "r²SCAN", "starting_structure": "a calculated one from the Alexandria database"}, "ground_state": {"method": "r²SCAN", "program": "dft", "energy_above_hull_meV_per_atom": 70, "band_gap_eV": 0.0, "band_gap_with_spin_orbit_eV": 0.0, "magnetic_order": "antiferromagnetic", "kind_of_order_is_decided_in_this_method": false}, "notes_on_the_results": {"notes": ["The remaining notes are on the crystal's structure and ground state.", "The magnetic order is undecided, since the lowest states are too close to rank with confidence."]}, "run_times": {"this_property": ["HSE06 single point with band energies (18 atoms, 64 k-points, bands at 3 k-points, spin-polarised): 13 min on 16 vCPUs (AMD EPYC).", "HSE06 single point with band energies (18 atoms, 64 k-points, bands at 3 k-points, spin-polarised): 6.4 min on 32 vCPUs (AMD EPYC).", "PBEsol+U single point, 2 runs (18 atoms, 12 k-points, spin-polarised): 18 to 22 s each on 4 vCPUs (AMD EPYC).", "PBEsol+U search for the lowest filling of the orbitals (18 atoms, 12 k-points, spin-polarised, light settings): 1.9 min on 4 vCPUs (AMD EPYC).", "Together these used 7.0 vCPU-hours."]}}